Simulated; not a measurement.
{"material": "amorphous SiO₂/largely crystalline HfO₂ with an oxide layer of 75% Zr and 25% Ge", "family": "dipole layers between amorphous silica and largely crystalline hafnia", "design": {"dopant": "Zr", "codopant": "Ge", "share": 25}, "added_cations_1e14_per_cm2": {"Ge": 1.81, "Zr": 5.44}, "method": "Learned potentials made this structure. NEP89 quenched the two films, and PET-MAD relaxed them, and then, with every mass set to 25 u, melted the middle of the stack at 5000 K, held it at 3200 K for 4.5 ps, cooled it to 1400 K in 9 ps and then to 100 K, and relaxed it. r²SCAN at 500 eV (PAW, Γ point, dipole correction) then relaxed it for up to 12 steps, towards 0.12 eV/Å. Atoms tagged 0 stayed where the potentials put them, and those tagged 2 moved as one body. The undoped stacks' and crystalline oxides' values were calculated beforehand in the DFT code, with the same PAW files. A threshold shift is the vacuum step of a blank, which is the same stack with a layer of HfO₂, less this stack's.", "check_against_measurements": "This method missed its check: for six elements, differences between mean shifts were 0.32 V off, where 0.25 was allowed and predicting no change gives 0.44. That supports a large change's direction, and not its size. The other quantities are unchecked. No measured shift was compared for Ge. No measured shift was compared for Zr.", "limits": "There is no silicon channel, gate metal or fixed charge, and the layer was put at the interface by hand. The potentials have no explicit long-range electrostatics. PET-MAD's energies favour large dipoles more than r²SCAN's do, so it probably exaggerates differences between layers. The slab's free faces can set its gap. The melt's height is fixed by an assumed volume for each oxide, which the added thickness mostly repeats.", "note": "This is one small glass. Its step scatters from glass to glass by 0.6 to 1.2 V, depending on the layer, so only the mean of many is a prediction. A state's shares are as the DFT code divides it among the atoms, and another division would give other shares.", "zero_of_the_shifts": "The blank only adds HfO₂ to HfO₂, which should shift nothing, yet its vacuum step lies 0.26 ± 0.05 V from that of the stack with no layer, for an unknown cause. So the zero of these shifts is unsure by about that much, and those from the blank were mostly more negative than the measured ones. This layer's mean shift is negative from the blank and positive from the stack with no layer, so the calculation doesn't show which way it moves a threshold.", "threshold_shift_of_all_cells_V": {"mean": -0.097, "standard_error": 0.07, "cells": 127, "mean_from_the_stack_with_no_layer": 0.168}, "r2SCAN": {"vacuum_step_hafnia_less_silica_eV": -1.069, "slab_gap_eV": 3.505, "highest_filled_state_shares": {"O": 0.94, "Si": 0.0, "Hf": 0.04, "Zr": 0.01, "Ge": 0.01}, "lowest_empty_state_shares": {"O": 0.31, "Si": 0.01, "Hf": 0.04, "Zr": 0.62, "Ge": 0.02}, "threshold_shift_V": -0.934, "largest_force_left_eV_per_angstrom": 0.059, "dopants": {"Ge": {"effective_coordination_number": 4.4, "oxygen_bond_angstrom": 1.807, "share_of_its_oxygens_on_Si": 0.0, "share_of_its_oxygens_on_Hf": 1.0}, "Zr": {"effective_coordination_number": 5.54, "oxygen_bond_angstrom": 2.097, "share_of_its_oxygens_on_Si": 0.26, "share_of_its_oxygens_on_Hf": 0.63}}, "Si_O_Si_bridges": 45, "oxygens_on_one_Si": 6, "O_O_bonds": 0}, "structure_from_the_learned_potentials": {"cell_angstrom": [10.5, 10.5, 30.0], "elements": "O O Si O Si Si Si O O O O Si O O O O O O O Si O Si O Si O Si Si O O Si O Si O O O O O Si O O Si O Si Si O O Si O O O O Si Si O O O Si O Si O O O O O O O O Si O Si Si O Hf O O Hf O Hf O O Hf O Hf O O O O O Hf Hf O O Hf O O O O Hf O O Hf O O O O O O O Hf Hf O O O O Hf O Hf O Hf Hf O O Hf Hf Hf O O Hf O O Hf O Hf O O O O Hf O Hf O O O O O O O O O O O O Zr Zr Ge Zr Zr O O O O Ge O O Zr O Zr O", "tags": "011100011011011010010101011011011011110001000101111110110001100010011101221111111222212112211211212112111122122121222221122211212222211122112121111111111111111111111111", "positions_angstrom": [[1.367, 3.552, 9.318], [2.001, 5.381, 11.2], [7.053, 4.629, 9.726], [4.628, 3.989, 13.045], [2.68, 0.043, 7.523], [1.785, 3.06, 7.822], [7.221, 2.867, 6.207], [4.181, 1.272, 12.781], [8.802, 8.702, 11.042], [1.906, 1.447, 7.755], [6.342, 8.217, 11.356], [4.949, 8.0, 12.177], [5.672, 4.278, 8.91], [1.898, 8.198, 15.938], [4.978, 6.625, 13.032], [3.459, 10.0, 8.869], [2.573, 2.866, 14.088], [0.466, 3.497, 6.897], [2.461, 7.602, 8.849], [1.277, 2.254, 14.829], [6.526, 1.433, 5.806], [1.435, 6.478, 12.255], [8.234, 2.994, 7.559], [7.361, 9.366, 10.852], [9.153, 5.465, 6.829], [4.896, 5.308, 13.994], [7.316, 1.084, 13.051], [6.089, 9.77, 7.04], [7.088, 0.175, 11.748], [4.658, 0.172, 13.872], [8.081, 5.749, 9.148], [10.391, 8.883, 11.072], [8.724, 4.466, 12.849], [5.876, 3.805, 6.42], [0.852, 0.864, 14.228], [0.458, 7.421, 11.43], [6.606, 5.034, 11.284], [1.658, 3.824, 10.88], [10.291, 7.312, 8.142], [7.688, 7.738, 7.617], [4.943, 3.433, 7.73], [6.186, 0.797, 14.224], [8.811, 6.591, 7.95], [9.366, 3.856, 6.677], [3.839, 0.305, 6.375], [3.803, 8.173, 11.004], [5.399, 0.698, 6.772], [2.897, 2.925, 11.371], [0.543, 5.574, 13.386], [3.578, 5.275, 15.01], [2.334, 7.19, 13.34], [10.251, 4.168, 13.157], [7.586, 3.854, 11.87], [5.242, 8.067, 8.83], [7.993, 3.396, 10.333], [0.021, 3.377, 14.594], [3.756, 8.474, 9.401], [8.5, 3.417, 5.287], [6.584, 8.789, 8.207], [7.01, 2.605, 12.673], [0.407, 3.421, 11.876], [1.533, 9.385, 7.226], [3.312, 3.668, 7.52], [7.314, 9.8, 9.256], [3.717, 0.126, 15.153], [0.505, 9.265, 9.619], [5.182, 1.82, 7.962], [10.155, 10.411, 13.696], [6.231, 5.049, 14.874], [3.615, 2.772, 12.811], [1.046, 8.33, 8.405], [0.188, 9.972, 12.221], [8.467, 9.718, 23.178], [4.969, 0.653, 24.706], [6.52, 3.981, 18.864], [5.009, 5.392, 19.264], [5.02, 6.951, 20.663], [6.787, 0.862, 16.45], [8.635, 4.793, 17.164], [4.941, 4.242, 20.996], [10.112, 8.494, 20.553], [10.214, 5.586, 22.897], [1.463, 4.467, 23.182], [3.217, 0.33, 22.894], [3.215, 5.577, 22.888], [10.096, 10.308, 19.478], [10.217, 0.335, 22.886], [8.814, 0.844, 13.585], [1.637, 0.188, 19.308], [6.717, 7.053, 24.279], [1.465, 0.652, 24.707], [3.355, 1.274, 19.08], [6.856, 7.94, 20.613], [1.462, 3.094, 24.656], [6.936, 1.345, 18.843], [3.012, 6.358, 19.254], [4.962, 3.095, 24.66], [6.701, 4.091, 16.597], [3.215, 3.051, 22.7], [6.71, 6.633, 18.723], [6.855, 2.886, 20.491], [8.464, 5.906, 24.713], [1.657, 4.856, 16.728], [1.561, 9.5, 20.982], [1.592, 4.326, 20.985], [1.322, 10.081, 17.418], [10.216, 8.309, 22.7], [6.716, 8.307, 22.696], [6.353, 8.396, 17.213], [10.217, 7.056, 24.285], [4.966, 5.904, 24.702], [5.135, 1.756, 20.779], [10.217, 3.059, 22.699], [8.354, 9.36, 21.135], [3.217, 7.05, 24.275], [3.216, 8.303, 22.691], [10.218, 1.802, 24.28], [6.718, 0.334, 22.889], [6.717, 1.8, 24.284], [3.257, 8.026, 20.611], [8.66, 6.973, 20.383], [8.467, 0.652, 24.706], [1.466, 9.717, 23.178], [3.216, 1.8, 24.284], [10.175, 3.155, 20.519], [9.92, 2.452, 18.503], [8.466, 8.347, 24.652], [3.308, 2.77, 20.519], [4.965, 8.345, 24.65], [8.468, 3.094, 24.654], [4.966, 4.462, 23.181], [6.717, 5.582, 22.89], [8.466, 4.469, 23.184], [4.504, 7.886, 16.743], [6.91, 9.512, 15.749], [8.477, 4.192, 21.044], [1.468, 8.346, 24.651], [4.968, 9.716, 23.178], [4.888, 9.453, 21.08], [8.821, 6.419, 18.4], [1.468, 5.905, 24.708], [8.66, 1.737, 20.539], [6.711, 3.055, 22.703], [10.438, 7.723, 18.649], [3.296, 9.268, 19.008], [8.362, 7.806, 17.101], [10.429, 6.641, 16.06], [6.568, 9.17, 19.095], [4.912, 5.153, 17.232], [1.464, 2.371, 16.418], [4.789, 9.232, 13.202], [3.394, 3.876, 18.836], [1.738, 6.408, 15.206], [5.13, 0.192, 19.452], [8.798, 0.924, 18.878], [10.432, 3.828, 17.026], [3.546, 3.828, 16.752], [5.186, 2.625, 16.476], [1.354, 1.885, 20.495], [7.806, 2.55, 16.055], [9.948, 9.24, 14.746], [1.489, 5.697, 19.826], [5.174, 10.38, 17.405], [1.261, 7.056, 20.891], [10.326, 8.615, 16.62], [0.083, 4.924, 19.009], [3.293, 9.452, 16.754], [8.613, 0.172, 17.302]]}, "structure_after_r2SCAN": {"cell_angstrom": [10.5, 10.5, 30.0], "elements": "O O Si O Si Si Si O O O O Si O O O O O O O Si O Si O Si O Si Si O O Si O Si O O O O O Si O O Si O Si Si O O Si O O O O Si Si O O O Si O Si O O O O O O O O Si O Si Si O Hf O O Hf O Hf O O Hf O Hf O O O O O Hf Hf O O Hf O O O O Hf O O Hf O O O O O O O Hf Hf O O O O Hf O Hf O Hf Hf O O Hf Hf Hf O O Hf O O Hf O Hf O O O O Hf O Hf O O O O O O O O O O O O Zr Zr Ge Zr Zr O O O O Ge O O Zr O Zr O", "tags": "011100011011011010010101011011011011110001000101111110110001100010011101221111111222212112211211212112111122122121222221122211212222211122112121111111111111111111111111", "positions_angstrom": [[1.367, 3.552, 9.318], [2.067, 5.441, 11.132], [7.056, 4.632, 9.724], [4.769, 4.056, 12.946], [2.68, 0.043, 7.523], [1.785, 3.06, 7.822], [7.221, 2.867, 6.207], [4.306, 1.358, 12.681], [8.841, 8.787, 11.088], [1.906, 1.447, 7.755], [6.368, 8.319, 11.343], [4.985, 8.087, 12.161], [5.672, 4.278, 8.91], [2.153, 8.282, 15.887], [5.081, 6.702, 12.97], [3.459, 10.0, 8.869], [2.678, 2.975, 13.958], [0.466, 3.497, 6.897], [2.461, 7.602, 8.849], [1.429, 2.347, 14.761], [6.526, 1.433, 5.806], [1.526, 6.535, 12.205], [8.234, 2.994, 7.559], [7.405, 9.44, 10.851], [9.153, 5.465, 6.829], [5.062, 5.368, 13.894], [7.444, 1.154, 13.002], [6.089, 9.77, 7.04], [7.154, 0.296, 11.68], [4.762, 0.287, 13.806], [8.081, 5.749, 9.148], [10.431, 8.912, 11.084], [8.873, 4.584, 12.756], [5.876, 3.805, 6.42], [0.978, 0.977, 14.136], [0.474, 7.441, 11.43], [6.672, 5.078, 11.28], [1.746, 3.874, 10.846], [10.291, 7.312, 8.142], [7.688, 7.738, 7.617], [4.943, 3.433, 7.73], [6.296, 0.873, 14.152], [8.811, 6.591, 7.95], [9.366, 3.856, 6.677], [3.839, 0.305, 6.375], [3.821, 8.229, 11.002], [5.399, 0.698, 6.772], [3.035, 3.011, 11.261], [0.696, 5.621, 13.357], [3.774, 5.343, 14.929], [2.455, 7.271, 13.248], [10.378, 4.24, 13.121], [7.698, 3.931, 11.852], [5.242, 8.067, 8.83], [8.023, 3.415, 10.313], [0.147, 3.458, 14.554], [3.756, 8.474, 9.401], [8.5, 3.417, 5.287], [6.584, 8.789, 8.207], [7.184, 2.697, 12.708], [0.534, 3.45, 11.87], [1.533, 9.385, 7.226], [3.312, 3.668, 7.52], [7.314, 9.8, 9.256], [3.832, 0.298, 15.092], [0.505, 9.265, 9.619], [5.182, 1.82, 7.962], [10.306, 10.482, 13.644], [6.429, 5.124, 14.718], [3.738, 2.859, 12.71], [1.046, 8.33, 8.405], [0.321, 10.023, 12.174], [8.732, 9.957, 23.04], [5.234, 0.893, 24.568], [6.761, 4.158, 18.737], [5.262, 5.588, 19.129], [5.273, 7.162, 20.518], [7.055, 1.008, 16.336], [8.833, 4.955, 17.056], [5.203, 4.459, 20.87], [10.365, 8.704, 20.434], [10.479, 5.825, 22.759], [1.727, 4.706, 23.044], [3.482, 0.569, 22.756], [3.48, 5.817, 22.75], [10.363, 10.512, 19.362], [10.482, 0.574, 22.748], [8.93, 0.856, 13.528], [1.9, 0.402, 19.178], [6.981, 7.293, 24.141], [1.729, 0.891, 24.569], [3.624, 1.47, 18.959], [7.111, 8.149, 20.492], [1.727, 3.333, 24.519], [7.202, 1.53, 18.725], [3.256, 6.566, 19.115], [5.226, 3.335, 24.523], [6.936, 4.228, 16.473], [3.479, 3.291, 22.562], [6.973, 6.806, 18.603], [7.119, 3.085, 20.367], [8.728, 6.145, 24.575], [1.913, 4.955, 16.644], [1.835, 9.724, 20.847], [1.844, 4.556, 20.853], [1.58, 10.222, 17.309], [10.48, 8.548, 22.562], [6.98, 8.546, 22.558], [6.641, 8.554, 17.093], [10.481, 7.295, 24.147], [5.231, 6.144, 24.564], [5.405, 1.956, 20.65], [10.482, 3.298, 22.561], [8.606, 9.586, 20.994], [3.481, 7.29, 24.137], [3.481, 8.542, 22.554], [10.482, 2.041, 24.142], [6.982, 0.574, 22.751], [6.982, 2.039, 24.146], [3.518, 8.231, 20.487], [8.912, 7.194, 20.273], [8.732, 0.892, 24.568], [1.73, 9.956, 23.04], [3.481, 2.04, 24.147], [10.434, 3.376, 20.385], [10.141, 2.656, 18.373], [8.73, 8.587, 24.514], [3.582, 2.968, 20.401], [5.23, 8.585, 24.512], [8.733, 3.333, 24.516], [5.23, 4.702, 23.044], [6.982, 5.821, 22.752], [8.731, 4.708, 23.046], [4.801, 8.023, 16.608], [7.214, 9.666, 15.634], [8.735, 4.419, 20.896], [1.733, 8.585, 24.513], [5.232, 9.956, 23.04], [5.149, 9.671, 20.945], [9.067, 6.568, 18.304], [1.733, 6.144, 24.57], [8.924, 1.955, 20.423], [6.976, 3.295, 22.565], [10.714, 7.871, 18.56], [3.562, 9.458, 18.876], [8.648, 7.965, 17.012], [10.678, 6.707, 16.036], [6.826, 9.357, 18.965], [5.166, 5.303, 17.097], [1.641, 2.486, 16.336], [4.837, 9.315, 13.192], [3.67, 4.069, 18.737], [1.955, 6.502, 15.141], [5.399, 0.392, 19.311], [9.063, 1.124, 18.759], [10.645, 4.015, 16.899], [3.795, 3.956, 16.68], [5.425, 2.758, 16.389], [1.614, 2.112, 20.336], [8.034, 2.698, 15.891], [10.166, 9.304, 14.693], [1.726, 5.926, 19.695], [5.434, 10.528, 17.262], [1.525, 7.271, 20.788], [10.608, 8.748, 16.563], [0.325, 5.119, 18.887], [3.55, 9.554, 16.672], [8.883, 0.346, 17.195]]}, "run_times": ["melt and quench of 2 cells with the learned potential PET-MAD, 64 runs (168 atoms): 2,061 to 4,903 s each on 4 vCPUs (AMD EPYC, Intel Xeon).", "r²SCAN relaxation, 128 runs (168 atoms): 101 to 600 s each on 16 vCPUs (AMD EPYC, Intel Xeon).", "HSE06 single point, 4 runs (168 atoms): 434 to 776 s each on 16 vCPUs (AMD EPYC, Intel Xeon)."]}